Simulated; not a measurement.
{"formula": "Ca2Pt6B", "space_group": "Fm-3m", "property": "surface energy and work function", "of": {"face": "(1 1 1)", "termination": "CaPt3, with B at 1.23 Å beneath it as cut"}, "method": {"name": "r²SCAN on a slab", "program": "dft", "known_error": "In our r²SCAN tests, work functions were 0.2 eV too low on average and up to 0.7 (37 faces of 16 crystals), and five elements' mean surface energies within 21% of measurement; compounds' are untested."}, "notes": ["The surface stress is rough: in our test on one face of a metal, it went from 0.8 to 1.9 N/m with the mesh and the thickness.", "The cut breaks 20.1 Ca–Pt (2.94 Å) and 20.1 Pt–Pt (2.85 Å) bonds per nm², for the two new faces together.", "The slab is bare and stoichiometric. A learned potential (PET-OMat) chose its cut and starting positions, from which r²SCAN relaxed it. A reconstruction may have been missed, and no other thickness was tried.", "The values leave out spin–orbit coupling."], "values": {"surface_energy_J_per_m2": 1.47, "work_function_eV": 4.33, "tensile_surface_stress_averaged_over_directions_N_per_m": 2.0, "outer_atoms_move_out_from_slab_middle_A": {"Ca": 0.38, "Pt": -0.11}}, "structure": {"cell": {"a": 8.307}, "sites": [["Ca", "8c", 0.25, 0.25, 0.25], ["Pt", "24e", 0.2573, 0, 0], ["B", "4a", 0, 0, 0]], "relaxed_in": "r²SCAN", "starting_structure": "a calculated one from the Alexandria database", "slab": {"atoms": 27, "thickness_A": 14.4, "surface_cell": {"a": 5.87, "b": 5.87, "gamma": 120.0}}}, "ground_state": {"method": "r²SCAN", "program": "dft", "energy_above_hull_meV_per_atom": 22, "magnetic_order": "none"}, "run_times": {"this_property": ["The learned potential PET-OMat, first guess at the structure, which DFT may not use (9 atoms): 17 s on 4 vCPUs (Intel Xeon).", "The learned potential PET-OMat, screening and relaxations of candidate slabs, 3 runs (at most 112 atoms): from 19 s (1 face) to 78 s (7 faces) on 16 vCPUs (Intel Xeon), summing to 2.2 min.", "r²SCAN relaxation in a fixed cell, 5 runs (cell with vacuum): from 18 s (27 atoms, 49 k-points, 4 steps) to 55 s (36 atoms, 35 k-points, 5 steps) on 16 vCPUs (Intel Xeon), summing to 3.1 min.", "r²SCAN single point, 5 runs (cell with vacuum): from 15 s (27 atoms, 100 k-points) to 85 s (36 atoms, 70 k-points) on 16 vCPUs, summing to 3.5 min.", "r²SCAN single point, 3 runs (9 atoms): from 2.7 min (1,400 k-points) to 4.3 min (1,610 k-points) on 4 vCPUs (Intel Xeon), summing to 10 min.", "Together these used 3.0 vCPU-hours.", "These runs were for 5 cuts of its faces together."]}}